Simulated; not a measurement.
{"formula": "C12H8Cl2MnN4", "space_group": "P2_1/c", "property": "effective masses", "method": {"name": "r²SCAN+rVV10 without spin–orbit coupling or phonons, as the bare bands' conductivity masses, averaged over each edge's carriers at 300 K", "program": "The DFT code and BoltzTraP2 26.3.1", "known_error": "We have no test on magnets or on bands as narrow as its electrons' and holes', whose masses depend strongly on the functional, and whose real carriers often hop as small polarons."}, "notes": ["A carrier's mass is the harmonic mean over directions.", "The distance to the next band is the least at one k-point, among the states within 0.1 eV of the edge.", "The moments are held in their order, which a real crystal may have lost at 300 K. Another order, even of nearly the same energy, can halve or double a heavy mass.", "Values are capped at 50 mₑ. A heavier mass is only rough, and the interpolation's noise can make it far too light.", "The remaining notes are on the crystal's structure and ground state.", "Without a U, the gap in r²SCAN+rVV10 of a compound with moments on an open d shell can be several times too narrow.", "r²SCAN+rVV10 can choose the wrong magnetic order, or give one to a crystal that really has none."], "caution": "Some of these results are doubtful; see the notes after them.", "values": {"electron_mass_mₑ": 4.9, "electron_masses_by_direction_mₑ": {"along a": 2.4, "along b": 6.0, "along c": 33}, "electron_density_of_states_mass_mₑ": 6.2, "effective_density_of_conduction_states_at_300_K_per_cm3": 3.9e+20, "distance_to_the_next_conduction_band_of_its_spin_eV": 0.0, "hole_mass_mₑ": 5.0, "hole_masses_by_direction_mₑ": {"along a": 1.7, "along b": "over 50", "along c": "over 50"}, "hole_density_of_states_mass_mₑ": 10, "effective_density_of_valence_states_at_300_K_per_cm3": 8.4e+20, "distance_to_the_next_valence_band_of_its_spin_eV": 0.0}, "structure": {"cell": {"a": 3.616, "b": 15.152, "c": 11.341, "beta": 90.49}, "sites": [["Mn", "2a", 0, 0, 0], ["C", "4e", 0.0384, 0.2188, 0.3383], ["C", "4e", 0.0912, 0.7423, 0.2722], ["C", "4e", 0.11, 0.6777, 0.3584], ["C", "4e", 0.115, 0.07, 0.2662], ["C", "4e", 0.139, 0.131, 0.3586], ["C", "4e", 0.2701, 0.1064, 0.4727], ["N", "4e", -0.0047, 0.0937, 0.1591], ["N", "4e", 0.3786, 0.0906, 0.5666], ["H", "4e", 0.0667, 0.2322, 0.9071], ["H", "4e", 0.1769, 0.6907, 0.7913], ["H", "4e", 0.2185, 0.6923, 0.4455], ["H", "4e", 0.1971, 0.0018, 0.2788], ["Cl", "4e", 0.495, 0.0886, 0.902]], "relaxed_in": "r²SCAN+rVV10", "starting_structure": "a measured one from the Crystallography Open Database"}, "ground_state": {"method": "r²SCAN+rVV10", "program": "dft", "energy_above_hull_meV_per_atom": 274, "magnetic_order": "antiferromagnetic"}, "notes_on_the_results": {"notes": ["Two bands of one spin meet at the conduction bottom, to within 5 meV.", "Holes: 1.66 mₑ along a, 510 along b and 850 along c, with a harmonic mean of 4.95. Their density-of-states mass, with all bands and valleys, is 10.4 mₑ. Two bands of one spin meet at the edge, to within 5 meV.", "The gap of these bands, 1.84 eV, is well under HSE06's, 3.21, so their edges may be other states than the real ones, or have other shapes.", "The magnetic cell is twice as large as the crystal's primitive cell. That folds the bands, so the next band can be the same one, brought from another wavevector.", "The remaining notes are on the crystal's structure and ground state.", "Its volume ends 6% smaller than in the measured structure from which it began. The calculation leaves out thermal and zero-point expansion."]}, "run_times": {"this_property": ["r²SCAN+rVV10 single point with band energies, 8 runs (108 atoms, 32 k-points, spin-polarised): from 67 s (bands at 1 k-point) to 6.2 min (bands at 160 k-points) on 16 vCPUs (AMD EPYC), summing to 30 min.", "BoltzTraP2, band interpolation and Boltzmann transport (108 atoms, 24 bands, 161 irreducible k-points): 6 s on 4 vCPUs (AMD EPYC).", "Together these used 7.9 vCPU-hours."]}}